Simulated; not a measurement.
{"formula": "Rb3ZnH5", "space_group": "I4/mcm", "property": "orbital make-up of the electronic states", "method": {"name": "r²SCAN, with Löwdin's projections of the states", "program": "our DFT code", "known_error": "In our tests on 61 crystals, our DFT code and VASP agreed within 0.05 eV on a centre and 1 point on a share nine times in ten, but another choice of orbitals often changes a share by 10 to 60% of itself, and typically moves a centre by 0.1 eV, or by 0.3 for an early metal's d and 0.7 for a metal's p."}, "notes": ["Our DFT code projects the states on free atoms' orbitals, made orthogonal by Löwdin's method, and our own script averages over energy, so counts and shares are approximate.", "A shell's centre is the mean energy of the middle 80% of its filled states, over all its element's atoms, and its marks are the means around their 10% and 90% points. Its count includes its share of the bonds, so a formally empty shell has one too.", "In our tests against measurement (in arXiv:1505.05245 and arXiv:2007.11150), r²SCAN put the d states of Zn and Cd 1.6 to 3.2 eV too high.", "Energies are from the valence-band top, and states are counted down to −12 eV, or −17 for Rb 4p and Zn 3d. A shell may have gaps between its marks, so its centre is a mean and needn't be a level. Weight in a distant band can pull a mark far out, and the centre too.", "The shares of the highest filled and the lowest empty state are means over any states that are degenerate with them. Those within 0.3 eV can differ, since a flatter band nearby can outweigh that state.", "These states are calculated without spin–orbit coupling, which would split Rb 4p.", "The remaining notes are on the crystal's structure and ground state.", "The gap in r²SCAN is typically 20 to 30% too narrow, by our tests."], "caution": "Some of these results are doubtful; see the notes after them.", "values": {"filled_shells": {"Rb 4p": {"electrons_per_atom": 6.0, "centre_eV": -10.71, "lower_mark_eV": -11.0, "upper_mark_eV": -10.5}, "Zn 3d": {"electrons_per_atom": 10.0, "centre_eV": -5.64, "lower_mark_eV": -5.8, "upper_mark_eV": -4.9}, "H 1s": {"electrons_per_atom": 1.6, "centre_eV": -1.69, "lower_mark_eV": -5.3, "upper_mark_eV": -0.5}}, "shares_within_0.3_eV_of_the_valence_band_top_percent": {"H 1s": 87, "the rest": 13}, "shares_within_0.3_eV_of_the_conduction_band_bottom_percent": {"H 1s": 3, "the rest": 97}, "shares_of_the_highest_filled_state_percent": {"H 1s": 94, "the rest": 6}, "shares_of_the_lowest_empty_state_percent": {"H 1s": 1, "the rest": 99}}, "structure": {"cell": {"a": 7.833, "c": 11.616}, "sites": [["Rb", "4a", 0, 0, 0.25], ["Rb", "8h", 0.1787, 0.6787, 0], ["Zn", "4b", 0, 0.5, 0.25], ["H", "4c", 0, 0, 0], ["H", "16l", 0.1201, 0.6201, 0.334]], "relaxed_in": "r²SCAN", "starting_structure": "a calculated one from the Materials Project"}, "ground_state": {"method": "r²SCAN", "program": "our DFT code", "energy_above_hull_meV_per_atom": 0, "magnetic_order": "none"}, "notes_on_the_results": {"notes": ["The highest energy at which Rb 4p holds most of the states is −10.41 eV, and the next band begins 4.55 eV above that.", "The rest of the states lies in shells that aren't named, such as most elements' outer s, or in no orbital, as between the atoms. At the conduction-band bottom it is so large that the named shells are a poor description. Most metals' empty p shells aren't projected on, so their neighbours' counts and shares take in part of that weight."]}, "run_times": {"this_property": ["Our DFT code, r²SCAN single point with density of states (18 atoms, 5×5×5 k-mesh, 10×10×10 k-mesh for the density of states): 26 s on 16 vCPUs (AMD EPYC)."]}}